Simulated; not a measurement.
{"formula": "GaAl2C", "space_group": "P6_3/mmc", "property": "surface energy and work function", "of": {"face": "(1 0 -1 1)", "terminations": ["Ga, with Al at 0.42 Å and C at 1.08 Å beneath it as cut", "Al, with C at 1.07 Å beneath it as cut"]}, "method": {"name": "r²SCAN on a slab", "program": "dft", "known_error": "In our r²SCAN tests, work functions were 0.2 eV too low on average and up to 0.7 (37 faces of 16 crystals), and five elements' mean surface energies within 21% of measurement; compounds' are untested."}, "notes": ["The surface stress is rough: in our test on one face of a metal, it went from 0.8 to 1.9 N/m with the mesh and the thickness.", "The cut isn't flat, but goes round some atoms.", "The cut breaks 12.1 Ga–Al (2.87 Å), 9.7 Al–C (2.04 Å) and 9.7 Ga–Ga (3.05 Å) bonds per nm², for the two new faces together.", "The slab's two sides differ, so its energy and stress are their means, and any pair of numbers is in the order of the terminations.", "The slab is bare and stoichiometric. A learned potential (PET-OMat) chose its cut and starting positions, from which r²SCAN relaxed it, with its middle held. A reconstruction may have been missed, and no other thickness was tried."], "caution": "Some of these results are doubtful; see the notes after them.", "structure": {"cell": {"a": 3.053, "c": 13.224}, "sites": [["Ga", "2c", "1/3", "2/3", 0.25], ["Al", "4f", "1/3", "2/3", 0.5784], ["C", "2a", 0, 0, 0]], "relaxed_in": "r²SCAN", "starting_structure": "a calculated one from the Alexandria database", "slab": {"atoms": 32, "thickness_A": 10.4, "surface_cell": {"a": 3.05, "b": 13.57, "gamma": 83.5}}}, "values": {"mean_surface_energy_J_per_m2": 1.22, "work_function_eV": [3.97, 3.92], "mean_tensile_surface_stress_averaged_over_directions_N_per_m": 1.0, "outer_atoms_move_out_from_slab_middle_A": [{"Ga": -0.04}, {"Al": -0.29}]}, "ground_state": {"method": "r²SCAN", "program": "dft", "energy_above_hull_meV_per_atom": 80, "magnetic_order": "none"}, "notes_on_the_results": {"notes": ["Relaxing moves Ga atoms by up to 1.5 Å, so the values are of a face that has rearranged, and may no longer end as it was cut."]}, "run_times": {"this_property": ["The learned potential PET-OMat, first guess at the structure, which DFT may not use (8 atoms): 9 s on 4 vCPUs (AMD EPYC).", "The learned potential PET-OMat, screening and relaxations of candidate slabs, 3 runs (at most 112 atoms): from 27 s (1 face) to 9.4 min (13 faces) on 16 vCPUs (AMD EPYC), summing to 12 min.", "r²SCAN relaxation in a fixed cell, 2 runs (32 atoms, 36 k-points, cell with vacuum): 46 s (7 steps) and 59 s (8 steps) on 16 vCPUs (AMD EPYC).", "r²SCAN relaxation in a fixed cell (8 atoms, 144 k-points, cell with vacuum, 5 steps): 13 s on 4 vCPUs (AMD EPYC).", "r²SCAN single point, 2 runs (32 atoms, cell with vacuum): 40 s (90 k-points) and 49 s (72 k-points) on 16 vCPUs (AMD EPYC).", "r²SCAN single point, 4 runs (8 atoms): from 10 s (1,620 k-points) to 50 s (1,800 k-points) on 4 vCPUs (AMD EPYC), summing to 1.9 min.", "Together these used 4.2 vCPU-hours.", "These runs were for 3 cuts of its faces together."]}}